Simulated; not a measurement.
{"formula": "SiC", "space_group": "P6_3mc", "property": "point defect", "of": {"defect": "interstitial N"}, "method": {"name": "r²SCAN supercell at one k-point, searched from several starting structures in PBEsol, corrected for its size, and set against HSE06's band edges, with the energies of the states that are stable or nearly so from a larger supercell of 184 atoms", "program": "VASP 6.6.1, with our DFT code for the band edges and the permittivity, and pydefect 0.10.1 for the correction", "known_error": "This sort of defect wasn't checked systematically, but donors' levels deeper than 0.1 eV were 0.4 eV from measured ones on average, and anion vacancies' 0.6 eV; formation energies were 0.5 eV off for Schottky and Frenkel pairs, nearly all in halides, and a like calculation of neutral oxygen vacancies was 0.8 eV off; those tests had no larger supercell."}, "notes": ["Charges from +3 to −3 were calculated, in a supercell of 96 atoms whose images lie 10.1 Å apart. There, at one mean-value k-point, away from Γ, VASP relaxed 43 defect structures with PBEsol, and then, with r²SCAN, the best at each charge that the defect held. A relaxation stops, often at its first step in the second functional, once it is predicted to gain under 4 meV more in the first or 8 meV in the second, and that gain is counted. One that runs out of steps may have up to 50 meV left. The size correction (after Kumagai and Oba) uses a static permittivity of 9.8 to 10.4 by axis.", "N₂ is taken as no richer than at 1000 K and 1 bar, and all else is at 0 K.", "The remaining notes are on the crystal's structure and ground state.", "A crystal with this formula and space group has been made, but this one began from another, predicted structure, and needn't have the same arrangement of atoms.", "The gap in r²SCAN is typically 20 to 30% too narrow, by our tests."], "caution": "Some of these results are doubtful; see the notes after them.", "values": {"host_band_gap_eV": 3.14, "stable_charges": [2, 1, 0, -1], "transition_levels": [{"charges": "+2/+1", "above_valence_band_eV": 0.3, "below_conduction_band_eV": 2.85}, {"charges": "+1/0", "above_valence_band_eV": 1.01, "below_conduction_band_eV": 2.13}, {"charges": "0/-1", "above_valence_band_eV": 2.24, "below_conduction_band_eV": 0.9}], "formation_energy_with_fermi_level_at_valence_band_top_eV": {"+3": 4.78, "+2": 4.33, "+1": 4.62, "0": 5.63, "-1": 7.88}, "formation_energy_with_fermi_level_in_mid_gap_eV": 5.63, "growth_for_these_energies": {"favours_the_defect": "most", "chemical_potentials_from_elements_at_0_K_eV": {"N": -1.8}, "in_equilibrium_with": ["elemental C", "solid Si₃N₄ from the Materials Project"]}, "unpaired_electrons": {"+2": 1, "+1": null, "0": 1, "-1": 0}, "capture_of_a_carrier": {"charge_before": 1, "captures": "electron", "zero_phonon_line_eV": 2.13, "relaxation_energy_eV": 0.44, "mean_phonon_energy_meV": 114, "huang_rhys_factor": 3.8, "classical_barrier_to_nonradiative_capture_eV": 1.64, "emission_peak_if_radiative_eV": 1.69, "emission_width_at_300_K_eV": 0.53}}, "structure": {"cell": {"a": 3.078, "c": 10.076}, "sites": [["Si", "2a", 0, 0, 0], ["Si", "2b", "1/3", "2/3", 0.2501], ["C", "2a", 0, 0, 0.1874], ["C", "2b", "1/3", "2/3", 0.4381]], "relaxed_in": "r²SCAN", "starting_structure": "a calculated one from the Alexandria database"}, "ground_state": {"method": "r²SCAN", "program": "our DFT code", "energy_above_hull_meV_per_atom": 0, "magnetic_order": "none"}, "notes_on_the_results": {"notes": ["Aligned by the mean electrostatic potential, HSE06's valence-band top lies 0.49 eV below r²SCAN's, and its conduction-band bottom 0.04 eV above r²SCAN's, whose gap is 2.61 eV with the supercell's settings. Unless it is said below, a deep level stays put while those edges move, so its depth changes by that edge's shift.", "With r²SCAN, VASP also relaxed the states that are stable or nearly so in a larger supercell, of 184 atoms whose images lie 13.0 Å apart, and corrected them likewise. That changed their energies by −0.04 eV at +2, −0.03 eV at +1, −0.03 eV at 0 and −0.02 eV at −1. The results include those changes, while the structures, the relaxation that follows a capture and any other state's energy are the first cell's. Counting from the valence-band top, the first cell alone gave (+2/+1) at 0.28 eV; (+1/0) at 1.01 eV; (0/−1) at 2.23 eV.", "At a charge of −1, it has 1 C at 1.43 Å and 1 Si at 1.63 Å. At a charge of 0, with one unpaired electron and 62% of the atoms' spin on one C, it has 1 C at 1.38 Å. At a charge of +1, it has 1 C at 1.33 Å. At a charge of +2, with one unpaired electron and 45% of the atoms' spin on one N, it has 1 C at 1.28 Å.", "At a charge of +3 it or the atoms near it can rearrange, but the best such structure that was found misses being stable by 0.45 eV where it comes nearest: it has 1 C at 1.24 Å.", "From its element at 0 K, whatever else that would form, it costs 1.80 eV less.", "At a charge of +1 the defect can capture an electron from the conduction-band bottom, which frees 2.13 eV. The atoms then move, by 0.8 amu^½ Å in mass-weighted distance, and give 0.44 eV to phonons, so the emission peaks at 1.69 eV. Of that relaxation, 0.10 eV is the correction for the cell's size, mostly for the ions' polarisation beyond it. The motion and its forces are only those within the cell. By the forces that set off that motion, the phonons' mean energy is 114 meV, and so the Huang–Rhys factor is 3.8. That makes the band 0.53 eV wide at half its height in the cold, and 0.53 eV at 300 K. The two states' parabolas cross 1.6 eV up, which is the classical barrier to capture without light. Any error in HSE06's gap passes into these energies. Stiff modes rule the phonons' mean energy, so the Huang–Rhys factor is a lower bound. In our tests in GaN, this method's emission peaks were 0.15 to 0.9 eV too low.", "The spin isn't settled, since in the first supercell, with two unpaired electrons the charge of +1 lies only about 0.13 eV higher than with none. That near the valence-band top, and at so high a charge, (+2/+1) may not lie in the gap at all, given the error of the correction for the cell's size.", "With the Fermi level at the valence-band top, the formation energy is 13.11 eV at a charge of −2 and 15.83 eV at −3. By these runs those charges are never stable, and in a larger cell the defect may not keep them.", "The size correction reaches 1.8 eV in the first supercell, so the energy at a charge of +3 is less sure. The level (+2/+1) lies inside r²SCAN's own valence band, and would leave the gap if it moved with that edge to HSE06's. Each charge's spin was chosen at a k-point that splits degenerate levels, and in PBEsol unless another came close there, so a higher one may be the true one. Only its likeliest places were calculated, so a lower one may have been missed. Only the nearest neighbours are listed, so longer bonds may be left out. HSE06 often makes so wide a gap too narrow, by a few tenths of an eV or, in the widest, by over 2 eV, so levels may lie further from one edge or both than is given, and one just inside the true gap may be missed. The edges' error also passes into the formation energies of charged states, and of those with a shallow or localised carrier.", "The functionals r²SCAN, HSE06 and DD-RSH-CAM agree that this defect can turn positive (a donor level) or negative (an acceptor level), and that it is stable at a charge of +2, +1, 0 and −1. A level counts here however deep it is, and needn't dope the crystal. Of the levels that can be compared, (+2/+1) differs most: r²SCAN, HSE06 and DD-RSH-CAM put it 10%, 3% and 9% of the way up their gaps, and differ by 7% of the gap. These results aren't independent: each hybrid starts from r²SCAN's structures and spins and tries no other charge, and r²SCAN takes HSE06's band edges.", "Across a series of dopants between the atoms in this crystal, r²SCAN, HSE06 and DD-RSH-CAM mostly agree on the trend of the levels that all three give as values. Among 19 dopants, 210 pairs of those levels have the same charges and lie at least 5% of the gap apart in some functional, and all three put 181 of these pairs in the same order. That leaves out any level that one of them doesn't settle, on which they may agree less. On whether a dopant can turn positive, negative, both or neither anywhere in the gap, they agree for 19 of the 19 whose stable charges all three give."]}, "run_times": {"this_property": ["Our DFT code, r²SCAN single point (8 atoms, 192 k-points): 10 s on 4 vCPUs (Intel Xeon).", "Our DFT code, HSE06 single point with band energies (8 atoms, 192 k-points, bands at 2 k-points): 10 s on 16 vCPUs (Intel Xeon).", "Our DFT code, r²SCAN single point with band energies (8 atoms, 300 k-points, bands at 4 k-points): 7 s on 4 vCPUs (Intel Xeon).", "Our DFT code, r²SCAN DFPT Γ-point phonons, permittivity and Born charges with their ground state (8 atoms, 192 k-points, further k-points of its own for the field's response): 13 s on 16 vCPUs (Intel Xeon).", "pydefect, finite-size charge corrections, 51 runs: 2 to 3 s each on 4 vCPUs (AMD EPYC), summing to 2.2 min.", "Its runs, timed or not, include those on the perfect crystal, and any on an element, but not those behind its hull of competing phases."]}}